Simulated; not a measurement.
{"formula": "Tl3SrZn2F9", "space_group": "P-3m1", "property": "electric field gradients and quadrupole couplings", "method": {"name": "r²SCAN", "program": "dft", "known_error": "In our tests on 74 crystals, 83 quadrupole couplings of various elements lay typically 10% from the measured ones, and within 25% four times in five, though small ones can be far off."}, "notes": ["The gradients are for atoms at rest. Vzz is the tensor's principal value of largest size. A coupling is the size of eQVzz/h, for the isotope's tabulated quadrupole moment Q (Stone, IAEA, INDC(NDS)-0833, 2021). A site's number counts its element's sites in the structure's order.", "Spin–orbit coupling is left out, which can move the gradients at and beside Tl. In our tests it moved some heavy elements' by next to nothing, and Bi's in Bi₂Se₃ by over half.", "We haven't compared a gradient at Tl1 and Tl2 with measurement, so the known error doesn't cover it.", "The remaining notes are on the crystal's structure and ground state.", "Without spin–orbit coupling, the gap in r²SCAN of a halide of Tl or Pb is typically about 10% too narrow.", "With spin–orbit coupling a gap in r²SCAN is usually too narrow, so it needn't be nearer the real one than the gap without."], "structure": {"cell": {"a": 5.996, "c": 7.734}, "sites": [["Tl", "1a", 0, 0, 0], ["Tl", "2d", "1/3", "2/3", 0.2876], ["Sr", "1b", 0, 0, 0.5], ["Zn", "2d", "1/3", "2/3", 0.8432], ["F", "3e", 0.5, 0, 0], ["F", "6i", 0.1746, 0.8254, 0.6996]], "relaxed_in": "r²SCAN", "starting_structure": "a calculated one from the Alexandria database"}, "values": {"sites": {"Tl1": {"Vzz_1e21_V_per_m2": -1.03, "asymmetry": 0.0}, "Tl2": {"Vzz_1e21_V_per_m2": 0.35, "asymmetry": 0.0}, "Sr": {"Vzz_1e21_V_per_m2": -6.82, "asymmetry": 0.0, "isotope": "87Sr", "quadrupole_coupling_size_MHz": 50.3, "highest_NQR_line_MHz": 8.38}, "Zn": {"Vzz_1e21_V_per_m2": 0.89, "asymmetry": 0.0, "Vzz_axis": "along c", "isotope": "67Zn", "quadrupole_coupling_size_MHz": 2.63, "highest_NQR_line_MHz": 0.788}, "F1": {"Vzz_1e21_V_per_m2": 7.72, "asymmetry": 0.3}, "F2": {"Vzz_1e21_V_per_m2": 4.72, "asymmetry": 0.23}}}, "ground_state": {"method": "r²SCAN", "program": "dft", "energy_above_hull_meV_per_atom": 32, "magnetic_order": "none"}, "run_times": {"this_property": ["r²SCAN single point with electric field gradients (15 atoms, 240 k-points): 23 s on 4 vCPUs (Intel Xeon)."]}}